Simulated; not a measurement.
{"title": "Selective deposition: H₂ [hydrogen] on what MoO₂(acac)₂ [bis(acetylacetonato)dioxomolybdenum] leaves on amorphous WO₃ with 4.1 OH per nm² (a model of tungsten's native oxide)", "notation": "A star marks what is bound to the surface. ·H marks a molecule or ligand that has taken up a hydrogen. acac is acetylacetonato. ·H₂ marks one that has taken up two. Where an atom is called the face's, it may be the fragment's.", "series": [{"series": "Selective deposition: H₂ [hydrogen] on what MoO₂(acac)₂ [bis(acetylacetonato)dioxomolybdenum] leaves on each surface", "what_changes": "the surface"}, {"series": "Selective deposition: H₂ [hydrogen] on what each precursor leaves on amorphous WO₃ with 4.1 OH per nm² (a model of tungsten's native oxide)", "what_changes": "the precursor"}, {"series": "Selective deposition: each co-reactant on what MoO₂(acac)₂ [bis(acetylacetonato)dioxomolybdenum] leaves on amorphous WO₃ with 4.1 OH per nm² (a model of tungsten's native oxide)", "what_changes": "the co-reactant"}], "method": {"slab": "The slab is a free film of fixed area, which a learned potential quenched from the melt, gave three split water molecules on top, and annealed. r²SCAN+rVV10 then relaxed it, and found no lower form in three anneals of 2 ps from 700 K. Its lower part is held, and its back is bare. It carries the product of the fastest first reaction that was found, MoO₂(acac)₂ → MoO₂(acac)* + acac*. For this record DFT relaxed all but the 41 held atoms of the slab's 136 (MoW₂₄C₁₀H₂₀O₈₁), in a periodic cell of 13.00 by 13.00 Å at 120° (1.46 nm²) that is 30 Å high.", "dft": "Plane-wave PAW DFT in our DFT code, with a cutoff of 540 eV (around which the plane waves fade out), the Γ point alone, Gaussian smearing of 0.01 eV and a dipole correction. Each gas is one molecule in a box, at the same cutoff. Structures were converged on r²SCAN+rVV10's own forces, to 0.03 eV/Å unless a doubt says otherwise, by our optimiser, in which a learned potential only chooses the next point. Each energy is then a single point with a search for lower electronic states, magnetic ones included. The values in HSE06-D3(BJ), optB88-vdW, rev-vdW-DF2 and ωB97M-V are such single points on r²SCAN+rVV10's structures, and not those methods' own minima or saddles. VASP 6.6.1 repeated r²SCAN+rVV10's single points, with its own PAW datasets and a cutoff of 600 eV. ωB97M-V was run only where r²SCAN+rVV10 gives the slab a gap of over 1.2 eV in all the states concerned.", "search_for_poses": "The bound state is the lowest unreacted one that the searches for reactions met, so only places near the reacting sites were tried.", "search_for_reactions": "The sorts of reaction were chosen by rule, from the molecule's groups and the face's sites. Each was searched with the potential PET-MAD (PET-MAD-S 1.6, learned from r²SCAN without spin), with D3(BJ) added, from many docked starts at a few sites of each kind, by climbing from half-made bonds and by driving them. A second search with a learned potential proposed further paths. DFT followed the likeliest paths of the likeliest sorts, going by their tops and by how firmly their products are held. A product is its own path's, and a lower one may lie at another site. A saddle has a negative curvature in DFT, and was followed down on both sides. No barrier was searched for between the gas, the bound state and a path's own start. A lower path, or another reaction altogether, may exist.", "warnings": "The optimiser's points go through the program's interface for dynamics, which can warn of a trajectory's energy whenever the search jumps to an unrelated structure. A real change of electronic state at a given structure shows against its single point, and is then listed as a doubt.", "states": "All of these are r²SCAN+rVV10's, unless a key names another method. An atom's number is its place in the cell, and a bonded neighbour is any atom within about 1.3 times the sum of the covalent radii, which at a saddle can be a mere contact. Energies count from the surface before the step, with any arriving gas far away. An imaginary wavenumber is from DFT's curvature along a direction that the optimiser's model gave, so its size is a lower limit. Atoms' moments are Hirshfeld's. A slab's gap and edges are those of the whole thin slab at its k-points, surface states and underside included, so they aren't the material's own. Where a molecule has no bound empty level, its LUMO is a state of its box. The dipole is the whole cell's, and is positive where its positive end is on top. Lists of vibrations hold the other atoms still, and so can give a smaller imaginary one. Positions are those of the molecule and the atoms that hold it, with the vacuum along +z."}, "known_errors": ["This method's transition states missed our check against measurements: r²SCAN+rVV10 put 18 of 19, mostly of small molecules on silicon and metals, lower against the gas than experiments do, and was off by 0.38 eV on average (76% of their mean size, or 3.7 decades in a rate at 250 °C), and rev-vdW-DF2 by 0.30 eV (59%). A second check judged r²SCAN+rVV10's mean errors by pass marks that we fixed beforehand. Its measurements are mostly of small molecules, and its desorptions mostly of weakly bound ones, near 200 K. The 55 free-energy barriers to desorption from metals were 22% off, mostly too high, which passes, but is no better than guessing one value for all (rev-vdW-DF2 was 30% off, mostly too low, and misses). Without Au and Ag r²SCAN+rVV10's error is 32%, which would miss. The 31 on bare oxides and graphite were 18% off, which passes (rev-vdW-DF2 was 29% off, and misses). The 20 prefactors of desorption were 1.5 decades off, mostly too high, which only just passes, but is no better than guessing one value for all. The 16 free-energy barriers to a first reaction on metals were 26% off, mostly too low, which misses (rev-vdW-DF2 was 26% off, mostly too low, and misses). The 14 free-energy barriers to a layer's decomposition on metals were 51% off, mostly too high, which misses, and is no better than guessing one value for all (rev-vdW-DF2 was 50% off, and misses). The worst was four times too high, in a perfect layer that left its fragments no free site, and 3 more layers gave no value. The 10 chances that a precursor reacts at a collision were 4.2 decades off, too high in 8, which misses, and is no better than guessing one value for all (rev-vdW-DF2 was 4.0 decades off, too high in 8, and misses). About half of those references are our estimates from the dose that saturates a face, whereas the calculation is for its best site. The 12 chances that H₂ or CH₄ reacts at a collision with a metal were 1.6 decades off, too high in 12, which passes (rev-vdW-DF2 was 1.0 decades off, too high in 10, and passes). The 43 full layers' densities were 27% off, which misses. On metals the outcome was right for 42 of 43 molecules that react on heating, and 18 of 27 that leave whole, which misses. Another 5 of its slowest cases hadn't ended. No rate was checked for a precursor of Mo, Ru or Hf, on a native oxide, or for any precursor on a layer.", "In r²SCAN+rVV10, 39 bound states moved by 0.02 eV on average (1% of the binding), and by 0.2 eV at most. The tops of 34 fastest reactions moved by 0.11 eV (11% of the barrier): four were lower by 0.1 to 0.5 eV, and three were higher, the worst by 0.8 and 1.2 eV. Once a slower reaction's top fell by 0.5 eV, which made it the fastest. Both searches share their potentials and their rules for sites, so they can miss the same path.", "Outside the rates, energies are electronic ones, extrapolated to no smearing, with no zero-point, thermal or entropy terms and no spin–orbit coupling. They hold for this slab and coverage, and the slab's size wasn't varied for this case.", "The face is one ideal slab, without steps, defects or impurities other than any that its description names, and it carries one such molecule in each cell.", "These are calculated steps on ideal slabs, and no forecast of whether or where a film grows, even where the methods agree. A rule that we built on such steps called 22 of 50 published cases of selective deposition rightly (44%), where always saying “no selectivity” gets 25."], "doubts": ["This is one patch of 1.5 nm² of one glass, whose sites differ from each other and from other patches'. All of its W is W(VI), where a real native oxide has lower oxides and the metal beneath it, which can take or give electrons.", "The fragment is taken as given. By r²SCAN+rVV10 at 250 °C and 10 Pa it forms at 10^1.6 s⁻¹ for each site, and falls back at 10^-1.2 s⁻¹. That first reaction has doubts of its own.", "Some of these results are doubtful; see the notes after them."], "binding": {"value": {"quantity": "adsorption energy, which is negative where it binds. With its sign turned it's the barrier to desorption, if none lies in the way of adsorption", "eV": {"r²SCAN+rVV10": -0.07, "HSE06-D3(BJ)": -0.09, "optB88-vdW": -0.11, "rev-vdW-DF2": -0.08, "ωB97M-V": -0.08, "r²SCAN+rVV10 in VASP": -0.08}, "agreement": "The slab's 5 methods with dispersion agree on the sign, and span 0.04 eV, about a value near zero."}, "held_by": "no bond or hydrogen bond, going by distances", "shortest_distances_Å": {"its H to the face's O": 2.63}, "states": {"the surface alone": {"bonded_neighbours_Å": {"Mo106": "O107 1.68, O108 1.71, O74 1.88, O125 2.10, O129 2.10", "O107": "Mo106 1.68"}, "bader_charges_e": {"Mo106": 2.76, "O107": -0.78}, "gap_eV": {"r²SCAN+rVV10": 2.17, "HSE06-D3(BJ)": 2.91}, "band_edges_from_the_vacuum_eV": {"r²SCAN+rVV10": {"highest_filled": -6.13, "lowest_empty": -3.96}, "HSE06-D3(BJ)": {"highest_filled": -6.63, "lowest_empty": -3.72}}, "dipole_e_Å": 1.51}, "the free molecule": {"bonded_neighbours_Å": {"H137": "H138 0.74"}, "bader_charges_e": {"H137": 0.0}, "homo_lumo_gap_eV": {"r²SCAN+rVV10": 10.91, "HSE06-D3(BJ)": 11.49}}, "the bound molecule": {"bonded_neighbours_Å": {"Mo106": "O107 1.68, O108 1.71, O74 1.87, O129 2.10, O125 2.10", "O107": "Mo106 1.68", "H137": "H138 0.74"}, "bader_charges_e": {"Mo106": 2.76, "O107": -0.79, "H137": 0.03, "sum over the atoms from the gas": 0.0}, "gap_eV": {"r²SCAN+rVV10": 2.16, "HSE06-D3(BJ)": 2.9}, "dipole_e_Å": 1.49}}, "vibrations": {"method": "r²SCAN+rVV10, harmonic, with imaginary wavenumbers written as negative", "moving_atoms": "H2", "zero_point_energy_less_the_reactants_eV": 0.05, "wavenumbers_per_cm": [4382, 271, 207, 152, 140, 86]}, "positions_Å": "O74 -2.63 9.09 16.28; Mo106 -1.69 7.88 17.36; O107 -2.25 8.17 18.92; O108 -2.39 6.38 16.94; O125 -0.21 9.36 17.51; O129 0.01 6.73 17.80; H137 -1.87 10.65 19.72; H138 -1.68 11.33 19.96"}, "notes_on_the_binding": ["HSE06-D3(BJ)'s values are less sure, since the program warned of the surface alone and the bound molecule (dispersion reference change)."], "reactions": [{"sort": "transfer of its hydrogen to the fragment's acac", "equation": "MoO₂(acac)* + H₂ → MoHO₂* + Hacac", "reacting_bonds": {"where_the_path's_search_began": "at the grafted Mo, with the molecule's hydrogen going straight to the acac", "bonds_to_form": ["H138–O125", "Mo106–H137"], "bonds_to_break": ["H137–H138"], "bonds_free_to_break_or_stay": ["Mo106–O125", "Mo106–O129"]}, "outcome": "One saddle was found on the path.", "doubts": ["Some of these results are doubtful; see the notes after them."], "values": [{"quantity": "barrier, from the bound molecule to the highest saddle", "eV": {"r²SCAN+rVV10": 1.13, "HSE06-D3(BJ)": 1.08, "optB88-vdW": 1.18, "rev-vdW-DF2": 1.11, "ωB97M-V": 1.32, "r²SCAN+rVV10 in VASP": 1.13}, "agreement": "The slab's 5 methods with dispersion span 0.24 eV, or 21% of r²SCAN+rVV10's value."}, {"quantity": "energy of the highest saddle, from the reactants apart", "eV": {"r²SCAN+rVV10": 1.06, "HSE06-D3(BJ)": 0.99, "optB88-vdW": 1.07, "rev-vdW-DF2": 1.03, "ωB97M-V": 1.24, "r²SCAN+rVV10 in VASP": 1.06}, "agreement": "The slab's 5 methods with dispersion agree on the sign, and span 0.25 eV, or 24% of r²SCAN+rVV10's value."}, {"quantity": "reaction energy with all the products on the surface, from the reactants apart", "eV": {"r²SCAN+rVV10": 0.94, "HSE06-D3(BJ)": 0.76, "optB88-vdW": 0.95, "rev-vdW-DF2": 0.9, "ωB97M-V": 0.93, "r²SCAN+rVV10 in VASP": 0.93}, "agreement": "The slab's 5 methods with dispersion agree on the sign, and span 0.19 eV, or 20% of r²SCAN+rVV10's value."}, {"quantity": "reaction energy with the by-product in the gas, from the reactants apart", "eV": {"HSE06-D3(BJ)": 1.32, "optB88-vdW": 1.68, "rev-vdW-DF2": 1.4, "ωB97M-V": 1.41}}, {"quantity": "desorption energy of the by-product, which includes the surface's relaxation afterwards, with no barrier searched for", "eV": {"r²SCAN+rVV10": 0.66, "HSE06-D3(BJ)": 0.56, "optB88-vdW": 0.73, "rev-vdW-DF2": 0.49, "ωB97M-V": 0.48, "r²SCAN+rVV10 in VASP": 0.67}, "agreement": "The slab's 5 methods with dispersion agree on the sign, and span 0.25 eV, or 38% of r²SCAN+rVV10's value."}], "notes": ["Where two minima follow each other on the path, the saddle between them wasn't located. They can differ in conformation or in bonding.", "HSE06-D3(BJ)'s values are less sure, since the program warned of the surface before the step, intermediate 1, the saddle, the path's end and the surface after the step (dispersion reference change)."], "states": [{"state": "the path's start", "is": "a minimum", "energy_eV": -0.07, "lengths_Å": {"H138–O125": 3.47, "Mo106–H137": 3.63, "H137–H138": 0.74, "Mo106–O125": 2.1, "Mo106–O129": 2.1}}, {"state": "intermediate 1", "is": "a minimum", "energy_eV": -0.07, "lengths_Å": {"H138–O125": 3.46, "Mo106–H137": 3.64, "H137–H138": 0.74, "Mo106–O125": 2.1, "Mo106–O129": 2.1}, "bonded_neighbours_Å": {"Mo106": "O107 1.68, O108 1.71, O74 1.87, O129 2.10, O125 2.10", "O125": "C124 1.27, Mo106 2.10", "O129": "C127 1.29, Mo106 2.10", "H137": "H138 0.74", "H138": "H137 0.74"}, "bader_charges_e": {"Mo106": 2.76, "O125": -1.2, "O129": -1.21, "H137": 0.03, "H138": -0.03}, "gap_eV": {"r²SCAN+rVV10": 2.16, "HSE06-D3(BJ)": 2.9}, "dipole_e_Å": 1.49}, {"state": "the saddle", "is": "a saddle", "energy_eV": 1.06, "lengths_Å": {"H138–O125": 1.28, "Mo106–H137": 1.88, "H137–H138": 0.93, "Mo106–O125": 3.47, "Mo106–O129": 2.03}, "angles_deg": {"H137–H138–O125": 168, "Mo106–O125–H138": 25, "H138–H137–Mo106": 110, "O125–Mo106–H137": 35, "O129–Mo106–H137": 77}, "imaginary_wavenumber_per_cm": 612, "bonded_neighbours_Å": {"Mo106": "O107 1.69, O108 1.72, O74 1.87, O129 2.03, H137 1.88", "O125": "C124 1.27", "O129": "C127 1.29, Mo106 2.03", "H137": "H138 0.93, Mo106 1.88", "H138": "H137 0.93"}, "bader_charges_e": {"Mo106": 2.69, "O125": -1.17, "O129": -1.23, "H137": -0.35, "H138": 0.43}, "gap_eV": {"r²SCAN+rVV10": 2.2, "HSE06-D3(BJ)": 2.94}, "dipole_e_Å": 1.58}, {"state": "the path's end", "is": "a minimum", "energy_eV": 0.94, "lengths_Å": {"H138–O125": 1.02, "Mo106–H137": 1.76, "H137–H138": 1.33, "Mo106–O125": 3.53, "Mo106–O129": 2.12}, "bonded_neighbours_Å": {"Mo106": "O107 1.69, O108 1.74, O74 1.86, O129 2.12, H137 1.76", "O125": "H138 1.02, C124 1.31", "O129": "C127 1.26, Mo106 2.12", "H137": "Mo106 1.76", "H138": "O125 1.02"}, "bader_charges_e": {"Mo106": 2.62, "O125": -1.2, "O129": -1.24, "H137": -0.37, "H138": 0.6}, "gap_eV": {"r²SCAN+rVV10": 2.21, "HSE06-D3(BJ)": 2.95}, "dipole_e_Å": 1.62}, {"state": "the surface after the step", "is": "a minimum", "lengths_Å": {"Mo106–H137": 1.7}, "bonded_neighbours_Å": {"Mo106": "O107 1.68, O108 1.72, O74 1.84, H137 1.70", "H137": "Mo106 1.70"}, "bader_charges_e": {"Mo106": 2.5, "H137": -0.3}, "gap_eV": {"r²SCAN+rVV10": 2.17, "HSE06-D3(BJ)": 2.9}, "band_edges_from_the_vacuum_eV": {"r²SCAN+rVV10": {"highest_filled": -6.71, "lowest_empty": -4.54}, "HSE06-D3(BJ)": {"highest_filled": -7.21, "lowest_empty": -4.31}}, "dipole_e_Å": 1.04}, {"state": "the leaving gas", "is": "a molecule of C₅H₈O₂", "lengths_Å": {"H138–O125": 1.04}, "bonded_neighbours_Å": {"O125": "H138 1.04, C124 1.31", "O129": "C127 1.25", "H138": "O125 1.04"}, "bader_charges_e": {"O125": -1.2, "O129": -1.2, "H138": 0.65}, "homo_lumo_gap_eV": {"r²SCAN+rVV10": 4.02, "HSE06-D3(BJ)": 4.88}}], "vibrations_at_its_top": {"method": "r²SCAN+rVV10, harmonic, with imaginary wavenumbers written as negative", "moving_atoms": "C5H10O2", "zero_point_energy_less_the_reactants_eV": 0.13, "wavenumbers_per_cm": [3270, 3190, 3142, 3141, 3095, 3093, 3027, 3008, 2048, 1590, 1580, 1560, 1488, 1476, 1461, 1454, 1433, 1383, 1372, 1288, 1240, 1213, 1064, 1050, 1046, 1040, 1023, 959, 941, 928, 816, 692, 675, 656, 652, 560, 524, 450, 376, 308, 212, 186, 176, 134, 124, 111, 106, 90, 63, 53, -593]}, "positions_Å": {"the saddle": "O74 -2.72 8.93 16.17; Mo106 -1.47 8.03 17.22; O107 -1.88 8.62 18.75; O108 -1.95 6.38 17.14; C123 2.20 11.59 19.13; C124 1.48 10.42 18.53; O125 0.70 10.72 17.57; C126 1.76 9.14 19.03; C127 1.32 7.88 18.66; C128 1.91 6.67 19.32; O129 0.44 7.60 17.77; H130 2.56 11.39 20.13; H131 3.06 11.83 18.49; H132 1.55 12.47 19.14; H133 2.49 9.14 19.84; H134 2.57 6.93 20.14; H135 1.11 6.02 19.67; H136 2.48 6.12 18.56; H137 -0.47 9.35 16.31; H138 0.03 9.84 16.92", "the surface after the step": "O74 -2.62 8.94 16.14; Mo106 -1.57 7.90 17.23; O107 -1.94 8.38 18.80; O108 -1.68 6.18 17.19; H137 0.08 8.30 17.24"}, "notes_on_the_results": {"doubts": ["The relaxation of the surface after the step ran out of steps, with a largest force of 0.08 eV/Å."]}}, {"sort": "addition of its H–H to the fragment's oxygen", "equation": "MoO₂(acac)* + H₂ → (MoO₂(acac)·H₂)*, with its H–H bond parted", "reacting_bonds": {"where_the_path's_search_began": "with its H going to an oxo ligand, and the H to an O atom bonded to one Mo", "bonds_to_form": ["H137–O108", "H138–O107"], "bonds_to_break": ["H137–H138"]}, "outcome": "One saddle was found on the path.", "doubts": ["Some of these results are doubtful; see the notes after them."], "values": [{"quantity": "barrier, from the bound molecule to the highest saddle", "eV": {"r²SCAN+rVV10": 1.64, "HSE06-D3(BJ)": 1.62, "optB88-vdW": 1.69, "rev-vdW-DF2": 1.59, "r²SCAN+rVV10 in VASP": 1.64}, "agreement": "The slab's 4 methods with dispersion span 0.10 eV, or 6% of r²SCAN+rVV10's value."}, {"quantity": "energy of the highest saddle, from the reactants apart", "eV": {"r²SCAN+rVV10": 1.57, "HSE06-D3(BJ)": 1.53, "optB88-vdW": 1.58, "rev-vdW-DF2": 1.51, "r²SCAN+rVV10 in VASP": 1.56}, "agreement": "The slab's 4 methods with dispersion agree on the sign, and span 0.07 eV, or 4% of r²SCAN+rVV10's value."}, {"quantity": "reaction energy with all the products on the surface, from the reactants apart", "eV": {"r²SCAN+rVV10": -0.46, "HSE06-D3(BJ)": -0.86, "optB88-vdW": 0.03, "rev-vdW-DF2": 0.05, "r²SCAN+rVV10 in VASP": -0.45}, "agreement": "The slab's 4 methods with dispersion disagree on the sign, and span 0.91 eV, or 198% of r²SCAN+rVV10's value."}], "notes": ["HSE06-D3(BJ)'s values are less sure, since the program warned of the surface before the step, the path's start, the saddle and the path's end (dispersion reference change)."], "states": [{"state": "the saddle", "is": "a saddle", "energy_eV": 1.57, "lengths_Å": {"H137–O108": 1.27, "H138–O107": 1.31, "H137–H138": 1.03}, "angles_deg": {"H138–H137–O108": 125, "H137–H138–O107": 121}, "imaginary_wavenumber_per_cm": 1586, "bonded_neighbours_Å": {"O107": "Mo106 1.76", "O108": "Mo106 1.81", "H137": "none", "H138": "none"}, "bader_charges_e": {"O107": -0.8, "O108": -0.92, "H137": 0.19, "H138": 0.14, "sum over the atoms from the gas": 0.33}, "gap_eV": {"r²SCAN+rVV10": 0.93, "HSE06-D3(BJ)": 1.71}, "dipole_e_Å": 1.45}, {"state": "the path's end", "is": "a minimum", "energy_eV": -0.46, "lengths_Å": {"H137–O108": 0.97, "H138–O107": 0.97, "H137–H138": 2.71}, "bonded_neighbours_Å": {"O107": "H138 0.97, Mo106 1.88", "O108": "H137 0.97, H102 1.02, Mo106 2.16", "H137": "O108 0.97", "H138": "O107 0.97"}, "bader_charges_e": {"O107": -1.05, "O108": -1.24, "H137": 0.63, "H138": 0.58, "sum over the atoms from the gas": 1.21}, "moments_muB": {"cell": 2.0, "Mo106": 1.54}, "gap_eV": {"r²SCAN+rVV10": 0.99, "HSE06-D3(BJ)": 2.09}, "dipole_e_Å": 1.82, "other_bonds_since_the_reactants": "O4–Mo106 and H102–O108 formed, and O56–H102 parted"}], "notes_on_the_results": {"doubts": ["By the path's end, O56–H102 parted too. The energies include that.", "A lower electronic state turned up at the path's end, and was relaxed there. The path itself was followed in a higher one.", "The total spin changes between the saddle and the path's end. The crossing between the spin states wasn't calculated, and may lie higher or slow the step."]}}], "other_sorts_that_were_searched": [{"sort": "transfer of its hydrogen to the fragment's O", "equation": "MoO₂(acac)* + H₂ → MoHO(OH)(acac)*", "outcome": "The potential ranked it behind those above, so DFT didn't follow it."}], "rates": {"about": "Rates are by transition-state theory, from each named method's energies on r²SCAN+rVV10's structures, with a value for each temperature. The spread is the range of the methods' logarithms. rev-vdW-DF2 and optB88-vdW are close kin, so their agreement shows little. Gases are ideal, with their translation, rigid rotation, symmetry number and spin. Calculated vibrations are r²SCAN+rVV10's harmonic ones, of the whole molecule and of the surface's light atoms that it engages. A small imaginary one counts as real, and any under 50 cm⁻¹ is raised to that. Estimated vibrations come from a rule of ours, which turns a gas's rigid motions into soft vibrations and is fitted to calculated ones, so their prefactors are only typical ones. On 919 calculated states, most of them outside that fit, it misses the free energy's thermal part by 12% on average (about 13-fold in a rate at 280 °C), and by far more with bulky ligands, so it's shifted to match a like calculated state where there is one. Where H₂ meets a precursor's fragment, the estimate for a top or an added product is instead the median of the like calculated ones, which misses those by 7% on average. Every site is taken to cover 0.2 nm², to match the calculated one, to ignore its neighbours and to trap each molecule that strikes it while it's empty. Desorption follows from that by detailed balance. “At once” marks a constant over kT/h, about 10¹³ s⁻¹, where this theory fails and no spread is given. A reaction's rate is how fast an unreacted site is converted for good, if that were its only reaction. A product can fall back until its by-product leaves, or until a further step uses it up, which is assumed to take a second. Only the time that a site spends unreacted is counted, so a rate can exceed that step's. The rate includes the wait for a molecule, so it can't exceed the collisions, and methods that all reach that limit may still differ on the barrier. Tunnelling, other conformers and a weakly bound molecule's free gliding are left out, so the spread isn't the whole error. These are single steps on an ideal face, and not rates of growth.", "celsius": [150, 250, 350, 450], "log10_collisions_with_a_site_per_second": [5.3, 5.2, 5.2, 5.1], "the_whole_molecule": {"vibrations": "calculated", "entropy_of_adsorption_J_per_mol_K_at_250_C_and_1_bar": -70, "desorption": {"log10_prefactor_per_second_at_250_C": 12.7, "arrhenius_activation_energy_eV_at_250_C": {"optB88-vdW": 0.01, "HSE06-D3(BJ)": 0.0}, "log10_rate_constant_per_second": {"r²SCAN+rVV10": [12.9, 12.8, 12.8, 12.8], "rev-vdW-DF2": [12.8, 12.8, 12.7, 12.7], "optB88-vdW": [12.5, 12.5, 12.5, 12.5], "HSE06-D3(BJ)": [12.6, 12.6, 12.6, 12.6], "ωB97M-V": [12.7, 12.7, 12.7, 12.7], "spread": [0.4, 0.3, 0.3, 0.3]}}, "log10_share_of_sites_taken_if_it_did_not_react": {"r²SCAN+rVV10": [-7.6, -7.6, -7.6, -7.6], "rev-vdW-DF2": [-7.5, -7.6, -7.6, -7.6], "optB88-vdW": [-7.2, -7.3, -7.4, -7.4], "HSE06-D3(BJ)": [-7.4, -7.4, -7.5, -7.5], "ωB97M-V": [-7.5, -7.5, -7.5, -7.5], "spread": [0.4, 0.3, 0.2, 0.2]}}, "reactions": [{"equation": "MoO₂(acac)* + H₂ → MoHO₂* + Hacac", "vibrations": "calculated", "over_its_transition_state_from_the_bound_molecule": {"log10_prefactor_per_second_at_250_C": 10.2, "arrhenius_activation_energy_eV_at_250_C": {"r²SCAN+rVV10": 1.11, "rev-vdW-DF2": 1.08, "optB88-vdW": 1.15, "HSE06-D3(BJ)": 1.05, "ωB97M-V": 1.29}, "log10_rate_constant_per_second": {"r²SCAN+rVV10": [-3.0, -0.5, 1.2, 2.4], "rev-vdW-DF2": [-2.8, -0.3, 1.4, 2.6], "optB88-vdW": [-3.6, -0.9, 0.8, 2.1], "HSE06-D3(BJ)": [-2.4, 0.0, 2.8], "ωB97M-V": [-5.3, -2.3, -0.3, 1.1]}}, "log10_reverse_rate_constant_per_second": {"r²SCAN+rVV10": [12.2, 12.3, 12.3, 12.4], "rev-vdW-DF2": [12.1, 12.2, 12.3, 12.4], "optB88-vdW": [12.2, 12.3, 12.3, 12.4], "HSE06-D3(BJ)": [10.9, 11.3, 11.5, 11.7], "ωB97M-V": [10.5, 10.9, 11.1]}, "desorption_of_its_by_product": {"log10_prefactor_per_second_at_250_C": 18.3, "arrhenius_activation_energy_eV_at_250_C": {"r²SCAN+rVV10": 0.55, "optB88-vdW": 0.62}, "log10_rate_constant_per_second": {"r²SCAN+rVV10": [11.7, 13.0, "at once", "at once"], "rev-vdW-DF2": ["at once", "at once", "at once", "at once"], "optB88-vdW": [10.8, 12.3, "at once", "at once"], "HSE06-D3(BJ)": [12.9, "at once", "at once", "at once"], "ωB97M-V": ["at once", "at once", "at once", "at once"]}}, "log10_chance_that_a_colliding_molecule_reacts_before_it_leaves": {"r²SCAN+rVV10": [-16.5, -13.4, -11.6, -10.3], "rev-vdW-DF2": [-15.6, -13.0, -11.4, -10.1], "optB88-vdW": [-17.4, -13.8, -11.8, -10.5], "HSE06-D3(BJ)": [-15.1, -12.7, -11.0, -9.8], "ωB97M-V": [-18.0, -15.1, -13.0, -11.6], "spread": [2.9, 2.4, 2.0, 1.8]}, "log10_rate_per_site_per_second_if_it_were_the_only_reaction": {"r²SCAN+rVV10": [-11.2, -8.2, -6.4, -5.2], "rev-vdW-DF2": [-10.3, -7.8, -6.2, -5.0], "optB88-vdW": [-12.2, -8.6, -6.6, -5.3], "HSE06-D3(BJ)": [-9.8, -7.4, -5.9, -4.7], "ωB97M-V": [-12.8, -9.9, -7.9, -6.4], "spread": [3.0, 2.5, 2.0, 1.7]}}, {"equation": "MoO₂(acac)* + H₂ → (MoO₂(acac)·H₂)*, with its H–H bond parted", "vibrations": "calculated and estimated", "over_its_transition_state_from_the_bound_molecule": {"log10_prefactor_per_second_at_250_C": 10.2, "log10_rate_constant_per_second": {"r²SCAN+rVV10": [-9.0, -5.3, -2.8, -1.0], "rev-vdW-DF2": [-8.4, -4.9, -2.4, -0.7], "optB88-vdW": [-9.5, -5.8, -3.2, -1.3], "HSE06-D3(BJ)": [-8.8, -5.2, -2.7, -0.9], "spread": [1.1, 0.9, 0.8, 0.6]}}, "log10_rate_per_site_per_second_if_it_were_the_only_reaction": {"r²SCAN+rVV10": [-16.6, -13.0, -10.5, -8.8], "rev-vdW-DF2": [-15.9, -12.7, -12.1, -11.9], "optB88-vdW": [-16.8, -13.2, -12.0, -11.8], "HSE06-D3(BJ)": [-16.2, -12.6, -10.2, -8.4], "spread": [0.9, 0.6, 1.9, 3.5]}}]}, "notes_on_the_results": {"doubts": ["D3's coefficients for W switch near these structures, by a step of about 0.13 eV for each such atom, so HSE06-D3(BJ)'s values are less sure."]}, "run_times": ["r²SCAN+rVV10 relaxation in our DFT code, with the learned potential PET-MAD choosing the steps, 14 runs (123 to 138 atoms): 195 to 2,101 s each on 16 vCPUs (AMD EPYC, Intel Xeon).", "r²SCAN+rVV10 single point in our DFT code, with a search for lower electronic states, 17 runs (123 to 138 atoms): 127 to 959 s each on 16 vCPUs (AMD EPYC, Intel Xeon).", "r²SCAN+rVV10 relaxation of a molecule in our DFT code, with the learned potential PET-MAD choosing the steps, 2 runs (2 to 15 atoms): 13 to 58 s each on 8 vCPUs (AMD EPYC, Intel Xeon).", "r²SCAN+rVV10 single point of a molecule in our DFT code, with a search for lower electronic states, 2 runs (2 to 15 atoms): 18 to 37 s each on 8 vCPUs (AMD EPYC).", "search for the step's paths with the learned potential PET-MAD and D3(BJ), 3 runs (138 atoms): 1,117 to 5,479 s each on 16 vCPUs (AMD EPYC, Intel Xeon).", "first guesses at the step's saddles with the learned potential PET-MAD and D3(BJ), 3 runs (138 atoms): 377 to 553 s each on 16 vCPUs (AMD EPYC, Intel Xeon).", "searches for saddles and their ends with a learned potential, and not DFT, 9 runs (138 atoms): 12 to 165 s each on one shared H100.", "checks of the proposed structures with the learned potential PET-MAD and D3(BJ), 3 runs (138 atoms): 284 to 635 s each on 8 vCPUs (AMD EPYC, Intel Xeon).", "r²SCAN+rVV10 search for saddles and their ends in our DFT code, with the learned potential PET-MAD choosing the steps, 2 runs (138 atoms): 1,649 to 6,624 s each on 32 vCPUs (AMD EPYC, Intel Xeon).", "anneals by molecular dynamics, and relaxations with a learned potential, and not DFT, 2 runs (123 to 138 atoms): 52 to 64 s each on one shared H100.", "rev-vdW-DF2 single point of a molecule in our DFT code, with a search for lower electronic states, 2 runs (2 to 15 atoms): 10 to 26 s each on 8 vCPUs (AMD EPYC).", "optB88-vdW single point of a molecule in our DFT code, with a search for lower electronic states, 2 runs (2 to 15 atoms): 10 to 27 s each on 8 vCPUs (AMD EPYC).", "HSE06-D3(BJ) single point of a molecule in our DFT code, with a search for lower electronic states, 2 runs (2 to 15 atoms): 9 to 34 s each on 8 vCPUs (AMD EPYC).", "ωB97M-V single point of a molecule in our DFT code, with a search for lower electronic states, 2 runs (2 to 15 atoms): 25 to 80 s each on 8 vCPUs (AMD EPYC).", "rev-vdW-DF2 single point in our DFT code, with a search for lower electronic states (136 atoms): 197 s on 16 vCPUs (Intel Xeon).", "optB88-vdW single point in our DFT code, with a search for lower electronic states (136 atoms): 83 s on 16 vCPUs (Intel Xeon).", "HSE06-D3(BJ) single point in our DFT code, with a search for lower electronic states (136 atoms): 508 s on 16 vCPUs (AMD EPYC).", "ωB97M-V single point in our DFT code, with a search for lower electronic states (136 atoms): 2,719 s on 16 vCPUs (AMD EPYC).", "rev-vdW-DF2 single points on 4 structures in our DFT code, with a search for lower electronic states (138 atoms): 662 s on 16 vCPUs (Intel Xeon).", "optB88-vdW single points on 4 structures in our DFT code, with a search for lower electronic states (138 atoms): 393 s on 16 vCPUs (AMD EPYC).", "HSE06-D3(BJ) single points on 4 structures in our DFT code, with a search for lower electronic states (138 atoms): 3,099 s on 16 vCPUs (Intel Xeon).", "ωB97M-V single points on 4 structures in our DFT code, with a search for lower electronic states (138 atoms): 13,234 s on 16 vCPUs (Intel Xeon).", "rev-vdW-DF2 single points on 3 structures in our DFT code, with a search for lower electronic states (138 atoms): 525 s on 16 vCPUs (Intel Xeon).", "optB88-vdW single points on 3 structures in our DFT code, with a search for lower electronic states (138 atoms): 679 s on 16 vCPUs (Intel Xeon).", "HSE06-D3(BJ) single points on 3 structures in our DFT code, with a search for lower electronic states (138 atoms): 4,708 s on 16 vCPUs (Intel Xeon).", "r²SCAN+rVV10 force constants by finite differences in our DFT code, 9 runs (123 to 138 atoms): 215 to 2,823 s each on 16 vCPUs (AMD EPYC, Intel Xeon).", "r²SCAN+rVV10 force constants by finite differences in our DFT code, 2 runs (2 to 15 atoms): 25 to 350 s each on 8 vCPUs (AMD EPYC)."]}